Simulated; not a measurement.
{"formula": "Ba5SrAu3", "space_group": "P2/m", "property": "plasma frequency and Fermi velocity", "method": {"name": "r²SCAN", "program": "The DFT code and BoltzTraP2 26.3.1", "known_error": "In our tests on 28 metals, its plasma frequencies missed the measured ones by 13% in the median and were mostly too high, most of all in the magnets Fe and FeSn, at 1.7 and 2.6 times the measured."}, "notes": ["BoltzTraP2 interpolated the bands from 500 irreducible k-points. The sums over the Fermi surface are at 300 K, without spin–orbit coupling. The plasma frequency is Drude's, unscreened. All electrons are taken to have one mean free path λ, which isn't calculated. Correlations that make electrons heavier are left out."], "structure": {"cell": {"a": 7.66, "b": 4.793, "c": 23.536, "beta": 90.67}, "sites": [["Ba", "2m", 0.2711, 0, 0.8901], ["Ba", "2m", 0.2847, 0, 0.231], ["Ba", "2m", 0.2893, 0, 0.5652], ["Ba", "2n", 0.206, 0.5, 0.3963], ["Ba", "2n", 0.2271, 0.5, 0.0601], ["Sr", "2n", 0.2191, 0.5, 0.7277], ["Au", "1a", 0, 0, 0], ["Au", "1h", 0.5, 0.5, 0.5], ["Au", "2m", 0.013, 0, 0.67], ["Au", "2n", 0.4936, 0.5, 0.8302]], "relaxed_in": "r²SCAN", "starting_structure": "a calculated one from the Alexandria database"}, "values": {"plasma_frequency_eV": 1.97, "rms_fermi_velocity_1e5_m_per_s": 3.06, "resistivity_times_mean_free_path_1e-16_ohm_m2": 42.3, "lowest_plasma_frequency_eV": 1.59, "highest_plasma_frequency_eV": 2.24, "resistivity_times_mean_free_path_along_best_axis_1e-16_ohm_m2": 35.9, "resistivity_times_mean_free_path_along_worst_axis_1e-16_ohm_m2": 53.6}, "ground_state": {"method": "r²SCAN", "program": "dft", "energy_above_hull_meV_per_atom": 0, "magnetic_order": "none"}, "notes_on_the_results": {"notes": ["The plasma frequency is 2.24 eV at 4° from [10−1], 2.03 at 22° from the normal to the bc plane and 1.59 along b, with a root mean square of 1.97. On their own k-mesh, these sums have 0.76 states per eV and atom at the Fermi level.", "The resistivity times λ is 35.9 × 10⁻¹⁶ Ω m² at 27° from [10−1], 40.9 at 27° from [101] and 53.6 along b, with a harmonic mean of 42.3."]}, "run_times": {"this_property": ["r²SCAN single point with band energies, 7 runs (18 atoms, 56 k-points): from 26 s (bands at 30 k-points) to 1.7 min (bands at 500 k-points) on 16 vCPUs, summing to 7.9 min.", "BoltzTraP2, band interpolation and Boltzmann transport, 4 runs (18 atoms, 11 bands): from 3 s (30 irreducible k-points) to 4 s (500 irreducible k-points) on 4 vCPUs (AMD EPYC), summing to 13 s.", "Together these used 2.1 vCPU-hours."]}}